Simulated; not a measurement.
{"formula": "Ba2ZnAs2", "space_group": "Ibam", "property": "pair of antisites", "of": {"defect": "Ba and Zn on each other's sites", "ends_as": "another defect, in which an exchanged atom lies far from the site that it was given", "charge": 0}, "method": {"name": "r²SCAN+rVV10 supercell, relaxed in a fixed cell", "program": "dft", "known_error": "It wasn't checked against measurement; in our tests larger cells changed it by up to 0.52 eV, and may change it by more where the two atoms aren't neighbours or leave their sites."}, "notes": ["Two nearby atoms of unlike elements, from among As, Ba and Zn, were exchanged in a supercell of 60 atoms that repeats every 12.7 Å, and all atoms were relaxed in the fixed cell.", "Only the neutral defect was calculated, though in a crystal with a gap a charged one may cost less."], "caution": "The crystal's structure or ground state is in some doubt; see the notes after the results.", "values": {"energy_to_exchange_two_nearby_atoms_eV": 3.48}, "structure": {"cell": {"a": 6.873, "b": 13.428, "c": 6.545}, "sites": [["Ba", "8j", 0.1959, 0.3609, 0], ["Zn", "4a", 0, 0, 0.25], ["As", "8j", 0.2012, 0.1074, 0]], "relaxed_in": "r²SCAN+rVV10", "starting_structure": "a measured one from the Crystallography Open Database"}, "ground_state": {"method": "r²SCAN+rVV10", "program": "dft", "energy_above_hull_meV_per_atom": 0, "magnetic_order": "none"}, "notes_on_the_results": {"notes": ["The cheapest pair that stays exchanged is Ba–Zn (5.65 Å), whose exchange takes 3.48 eV.", "The exchanged Zn ends 1.6 Å from the site that it was given, so the energy is that of what the swap turns into, and not of a plain pair of antisites. The distances that shorten by 0.4 Å or more, to under 3.6 Å, are 3 As–Zn from 3.40 to 2.49 Å, 1 Ba–Zn from 4.60 to 3.44 Å, 1 Ba–Zn from 4.24 to 3.45 Å and 1 Zn–Zn from 3.27 to 2.81 Å. In all, 2 Zn and 1 As move by 0.8 to 1.6 Å.", "The crystal's gap in r²SCAN+rVV10 is 0.88 eV, and the swap leaves no level deep in it, and no free electrons or holes.", "A learned potential (PET-OMat) gave DFT its first guesses. It also pushed the atoms around this pair to look for other minima, and the lowest that it reached in that way led DFT to a higher form. Also relaxed: Ba–Zn (5.29 Å) from its first guess, at the same energy; Ba–Zn (5.29 Å) from a pushed guess, 0.03 eV higher; Ba–Zn (5.39 Å), 0.18 eV higher; Ba–Zn (5.65 Å) from a pushed guess, 0.30 eV higher; As–Zn (2.58 Å) from a pushed guess, 0.40 eV higher; As–Zn (2.58 Å) from its first guess, 0.62 eV higher. Ba–Zn (3.25 Å), As–Ba (3.37 Å), As–Ba (3.43 Å), As–Ba (3.50 Å) and As–Ba (3.40 Å) don't count, since on relaxing one of the two atoms goes back to its own site. But the exchange of Ba–Zn (3.25 Å) then leaves another defect, with an atom of Zn 3.0 Å from the nearest Zn site. That takes only about 1.9 eV, on the relaxation's k-points and with no further check, so the crystal may disorder more easily than its swap suggests. Further pairs were relaxed only with that potential, which puts As–Ba (5.81 Å) and As–Ba (5.76 Å) higher, though it can misrank them, but can't rule out As–Ba (5.45 Å).", "The remaining notes are on the crystal's structure and ground state.", "Learned potentials relaxed some other structures of this formula and put them higher, and DFT didn't calculate them, so one may still be lower.", "At its size, the gap in r²SCAN+rVV10 is typically 20 to 40% too narrow, by our tests, and can be under half the real one."]}, "run_times": {"this_property": ["The learned potential PET-OMat, relaxations of a supercell with an antisite pair, 2 runs (60 atoms, 6 defect positions): 61 s each on 16 vCPUs (AMD EPYC).", "r²SCAN+rVV10 relaxation in a fixed cell, 16 runs (60 atoms, 9 k-points): from 56 s (4 steps) to 17 min (spin-polarised, 36 steps) on 16 vCPUs (AMD EPYC), summing to 58 min.", "r²SCAN+rVV10 single point, 28 runs (60 atoms): from 55 s to 5.0 min (both of those: 9 k-points, spin-polarised) on 16 vCPUs, summing to 50 min.", "r²SCAN+rVV10 single point, 2 runs (10 atoms): 11 s (54 k-points) and 15 s (144 k-points) on 4 vCPUs (AMD EPYC).", "Together these used 29 vCPU-hours.", "Its runs, timed or not, include those on the perfect crystal."]}}